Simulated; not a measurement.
{"formula": "BaB6", "space_group": "Pm-3m", "property": "relaxed structure and ground state", "method": {"name": "r²SCAN+D4", "program": "dft", "in_general": "The crystal is relaxed with density functional theory in a plane-wave PAW code, using r²SCAN+D4, with spin. That is r²SCAN, a meta-GGA functional, with the D4 correction for dispersion forces. DFT starts from a learned potential's guess (PET-MAD or PET-OMat) where that lies near the starting structure, and from the starting structure too where the guess goes far. A few collinear magnetic orders are tried wherever a moment survives, and the relaxation keeps the starting symmetry unless such an order lowers it. All this is at 0 K, for perfectly ordered crystals, without zero-point energy, spin–orbit coupling or a Hubbard U. D4 adds an attraction between pairs of atoms, whose strength goes by their elements, their numbers of neighbours and their estimated charges, and a term for triples. For many elements the pairs' strength can change abruptly with the number of neighbours, which put steps of up to 40 meV per atom in the energies of their measured crystals as we scaled the cells. Such steps turned up with Be, Na, Mg, K, Ca, Cr, Mn, Fe, Co, Ni, Rb, Sr, Tc, Ru, Pd, In, Sn, Cs, Ba, Eu, Re, Os, Tl and Pb, though seldom with some of them. Smaller ones, of up to about 7 meV per atom, also turned up with some of the other elements, most often Mo and W."}, "notes": ["The dispersion term of r²SCAN+D4 can change abruptly with an atom's number of neighbours. As we scaled measured crystals' cells, this put steps of up to 10 meV per atom in the energies of some with Ba. We didn't check this crystal or its elements' references for such a step. One could make its cell and energy wrong."], "structure": {"cell": {"a": 4.256}, "sites": [["Ba", "1a", 0, 0, 0], ["B", "6f", 0.2055, 0.5, 0.5]], "relaxed_in": "r²SCAN+D4", "starting_structure": "a measured one from the Crystallography Open Database", "before_relaxation": {"space_group": "Pm-3m", "cell": {"a": 4.268}, "sites": [["Ba", "1a", 0, 0, 0], ["B", "6f", 0.207, 0.5, 0.5]]}}, "values": {"volume_Å3_per_atom": 11.01, "density_g_per_cm3": 4.36, "formation_energy_eV_per_atom": -0.505, "band_gap_eV": 0.0, "magnetic_order": "none"}, "measured": ["Measured at an unlisted temperature: a = 4.268 Å (Comptes Rendus Hebdomadaires des Seances de l'Academie des Sciences 234, 2621, 1952; COD 1009052). The relaxed volume is 0.8% smaller. In the measured cell, the relaxed fractional coordinates put every atom within 0.01 Å of its measured place."], "notes_on_the_results": {"notes": ["Relaxed BaB₆: space group Pm-3m, 7 atoms in the primitive cell, 11.01 Å³ per atom, 4.36 g/cm³", "Neighbours: Ba has 24 B at 3.13 Å. B has 5 B (1 at 1.75 and 4 at 1.77 Å) and 4 Ba at 3.13 Å.", "Formation energy: −0.505 eV per atom, from bcc Ba (space group Im-3m) and α-rhombohedral B (space group R-3m).", "Magnetism: no moments survive from a start with parallel spins.", "Band gap (r²SCAN+D4): none, or under 0.05 eV, as the valence and conduction bands touch or nearly do. They are at most 0.01 eV apart, and the search goes no further. The density of states at the Fermi level, averaged over about 0.1 eV, is under 0.02 per eV per atom."]}, "run_times": {"this_calculation": ["r²SCAN+D4 single point, 4 runs (7 atoms): from 2 s (128 k-points, light settings) to 6 s (108 k-points, spin-polarised) on 4 vCPUs (Intel Xeon), summing to 14 s.", "r²SCAN+D4 relaxation, 2 runs (7 atoms): 8 s (256 k-points, 5 steps) and 8 s (500 k-points, 4 steps) on 4 vCPUs (Intel Xeon).", "r²SCAN+D4 single point with band energies, 4 runs (7 atoms, 250 k-points): from 2 s (bands at 12 k-points) to 8 s (bands at 339 k-points) on 4 vCPUs (Intel Xeon), summing to 17 s.", "Together these used 3.1 vCPU-minutes."]}}